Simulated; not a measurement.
{"formula": "Rb2KIrF6", "space_group": "C2/m", "property": "refractive index and optical absorption", "method": {"name": "r²SCAN by independent particles, moved to HSE06's gap, without excitons, local fields, phonons or spin–orbit coupling", "program": "dft", "known_error": "In our tests on 54 crystals with direct gaps over 1.2 eV, it missed the refractive index measured below the gap by 3% on average, while Abbe numbers were about a quarter too high, and absorption near the edge was often only half the measured."}, "notes": ["If p, d or f levels of Ir form a band edge, spin–orbit coupling mixes them, which can brighten a weak or forbidden transition, though not one that parity forbids, and can shrink the spread between polarisations.", "If this gap lies between the filled and the empty d levels of Ir, excitations within that shell can absorb light far below it.", "The onsets share the error of HSE06's gap. We have no test on such crystals, and in our tests on nine compounds of Pd, Pt or Ir without moments, none an oxide, fluoride or chloride, HSE06 missed the measured gap by 0.3 eV on average, either way.", "Coordinates of k are in the reciprocal axes of the conventional cell.", "The remaining notes are on the crystal's structure and ground state.", "In our tests on compounds of Rh, Ir, Pd, Pt or Au with oxygen or a halogen, the gap in r²SCAN was typically 30 to 50% narrower than HSE06's, which may itself be too wide.", "With spin–orbit coupling a gap in r²SCAN is usually too narrow, so it needn't be nearer the real one than the gap without."], "caution": "Some of these results are doubtful; see the notes after them.", "structure": {"cell": {"a": 10.83, "b": 6.196, "c": 6.465, "beta": 124.76}, "sites": [["Rb", "4i", 0.2436, 0, 0.7399], ["K", "2a", 0, 0, 0], ["Ir", "2d", 0, 0.5, 0.5], ["F", "4i", 0.2801, 0, 0.2148], ["F", "8j", 0.0357, 0.2729, 0.3165]], "relaxed_in": "r²SCAN", "starting_structure": "a calculated one from the Open Quantum Materials Database"}, "values": {"refractive_index_at_long_wavelengths": 1.51, "electronic_permittivity": 2.27, "refractive_index_at_589_nm": 1.52, "birefringence_at_long_wavelengths": 0.003, "birefringence_at_589_nm": 0.003, "abbe_number": 80, "onset_of_direct_absorption_at_1_per_μm_eV": 5.03, "onset_above_band_gap_eV": 0.25, "onset_of_direct_absorption_at_10_per_μm_eV": 9.09, "direct_absorption_at_589_nm_per_μm": 0, "efficiency_of_an_ideal_solar_cell_0.5_μm_thick_by_direct_absorption_percent": 0.0}, "ground_state": {"method": "r²SCAN", "program": "dft", "energy_above_hull_meV_per_atom": 0, "magnetic_order": "none"}, "notes_on_the_results": {"notes": ["Every transition is moved up by 1.65 eV, which makes the least direct gap 4.78 eV, as in HSE06. That is also its band gap.", "The transition across r²SCAN's least direct gap, at the zone-boundary point k = (0.5, 0.5, −0.5), is forbidden or nearly so: its Kane energy 2|p|²/m is under 0.01 eV. No transition at that point up to 3.0 eV higher has a mean Kane energy of 1 eV.", "Some polarisation reaches 1 per μm at 5.01 eV, and each has done so by 8.29 eV. But they don't all reach it at once until 8.54 eV.", "Up to 12 eV, the mean ε₂, smoothed by 0.1 eV, has peaks of 3.8 at 9.3 eV and 6.9 at 10.2 eV.", "Spin–orbit coupling, which is left out, narrows the least direct gap by 0.32 eV, and may move the onsets by as much.", "The remaining notes are on the crystal's structure and ground state.", "The crystal's relaxation began in space group P-1 with 10 atoms in the primitive cell, and ended within 0.03 Å of the higher symmetry of space group C2/m."]}, "run_times": {"this_property": ["HSE06 single point with band energies (10 atoms, 3×3×3 k-mesh, bands at 9 k-points): 11 s on 16 vCPUs (Intel Xeon).", "r²SCAN single point with independent-particle optics (10 atoms, 5×5×5 k-mesh, 84 bands, k·p interpolation between the k-points): 41 s on 4 vCPUs (AMD EPYC).", "r²SCAN single point with independent-particle optics (10 atoms, 5×5×5 k-mesh, 1 k-point for the optics, 23 empty bands): 19 s on 4 vCPUs (AMD EPYC).", "Together these used 6.9 vCPU-minutes."]}}